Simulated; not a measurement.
{"formula": "MnIO2", "space_group": "R-3m", "property": "band gap", "method": {"name": "HSE06, without phonons or spin–orbit coupling", "program": "dft", "known_error": "In our tests HSE06 left no gap in two magnets that are measured to have one of about 1 eV or more."}, "notes": ["The calculation keeps the crystal's symmetry, so it could miss a gap that needs orbitals or charges to order, or atoms to pair.", "The remaining notes are on the crystal's structure and ground state.", "r²SCAN+U can choose the wrong magnetic order, or give one to a crystal that really has none."], "caution": "The crystal's structure or ground state is in some doubt; see the notes after the results.", "structure": {"cell": {"a": 3.365, "c": 18.75}, "sites": [["Mn", "3a", 0, 0, 0], ["I", "3b", 0, 0, 0.5], ["O", "6c", 0, 0, 0.3868]], "relaxed_in": "r²SCAN+U (U = 1.7 eV on Mn)", "starting_structure": "a calculated one from the Alexandria database"}, "values": {"band_gap_eV": 0.0, "sizes_of_the_largest_moments_within_atomic_spheres_μB": {"Mn": 4.15}}, "ground_state": {"method": "r²SCAN+U", "program": "dft", "energy_above_hull_meV_per_atom": 319, "band_gap_eV": 0.0, "band_gap_with_spin_orbit_eV": 0.0, "magnetic_order": "antiferromagnetic"}, "notes_on_the_results": {"notes": ["The remaining notes are on the crystal's structure and ground state.", "The crystal comes out as a metal with its U, which suits insulators: a U favours moments, and an order of charges or orbitals that would open a gap can be missed."]}, "run_times": {"this_property": ["HSE06 single point with band energies, 2 runs (8 atoms, 128 k-points, bands at 4 k-points, spin-polarised): 41 to 45 s each on 16 vCPUs (Intel Xeon).", "PBEsol+U single point, 2 runs (8 atoms, 25 k-points, spin-polarised): 5 s each on 4 vCPUs (Intel Xeon).", "PBEsol+U search for the lowest filling of the orbitals (8 atoms, 25 k-points, spin-polarised, light settings): 3 s on 4 vCPUs (Intel Xeon).", "Together these used 24 vCPU-minutes."]}}